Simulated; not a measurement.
{"formula": "SmNiGa4", "space_group": "Cmcm", "property": "relaxed structure and formation energy", "method": {"name": "r²SCAN", "program": "our DFT code", "known_error": "On compounds of trivalent lanthanides with 4f in the core in our tests, it missed measured volumes by 1.5% and five formation enthalpies by 0.1 eV per atom on average. Its competing phases and elements may have used one too. Put on one zero, their energies agreed within 0.13 meV per atom in nine of ten, but about one magnetic run in fifty ended in another state."}, "notes": ["A learned potential took the relaxation's first steps, and DFT finished it. No distortion of lower symmetry was looked for, except any that an order of spins or orbitals brings, so the crystal may be unstable against one.", "The hull is built from a list of measured and predicted phases of these elements, in the same method. Most of those were relaxed by a learned potential and then loosely by DFT, which in a few left the potential's cell as it was.", "The states at the Fermi level are averaged over about 0.1 eV.", "A label such as Ga1 counts that element's sites, in the structure's order.", "Our list of phases has no other structure of this formula, so none was compared.", "Sm is calculated as trivalent, with its 4f electrons held in the core, so their moment and levels are left out. Its PAW file is pslibrary's, regenerated with an added f projector that was set by agreement with VASP.", "Holding 4f in the core leaves false steps in formation energy from one lanthanide to the next. The energy above the hull mostly cancels these steps. A frozen 4f shell overstates the lanthanides' contraction. In our r²SCAN tests against measured cells, insulators' volumes were typically 2% too large with Pr or Nd and 1 to 2% too small with Dy to Tm, against 0.5% too large with Y, La or Lu."], "structure": {"cell": {"a": 4.1, "b": 15.404, "c": 6.535}, "sites": [["Sm", "4c", 0, 0.3843, 0.25], ["Ni", "4c", 0, 0.724, 0.25], ["Ga", "4a", 0, 0, 0], ["Ga", "4c", 0, 0.5742, 0.25], ["Ga", "8f", 0, 0.1883, 0.0529]], "relaxed_in": "r²SCAN", "before_relaxation": {"source": "a calculated one from the Materials Project", "space_group": "Cmcm", "cell": {"a": 4.183, "b": 15.43, "c": 6.537}, "sites": [["Sm", "4c", 0, 0.3825, 0.25], ["Ni", "4c", 0, 0.724, 0.25], ["Ga", "4a", 0, 0, 0], ["Ga", "4c", 0, 0.5726, 0.25], ["Ga", "8f", 0, 0.1862, 0.0522]]}}, "values": {"formation_energy_eV_per_atom": -0.583, "energy_above_hull_meV_per_atom": 18, "band_gap_eV": 0.0, "states_at_fermi_level_per_eV_per_atom": 0.31, "unenhanced_sommerfeld_coefficient_mJ_per_K2_per_mol_of_atoms": 0.73, "density_g_per_cm3": 7.85, "volume_Å3_per_atom": 17.2, "magnetic_order_without_4f_moments": "none", "dimensions_of_bonding": 3, "is_polar": false, "nearest_neighbours_Å": {"Ni–Ga": 2.31, "Ga–Ga": 2.58, "Sm–Ga": 2.92}, "neighbours": {"Sm": "13 Ga at 2.92 to 3.33 Å and 2 Ni at 3.21 Å", "Ni": "7 Ga (1 at 2.31, 2 at 2.40 and 4 at 2.48 Å) and 2 Sm at 3.21 Å", "Ga1": "8 Ga (4 at 2.86, 2 at 2.92 and 2 at 3.27 Å) and 4 Sm at 3.17 Å [cuboctahedron]", "Ga2": "1 Ni at 2.31 Å, 8 Ga (4 at 2.86 and 4 at 2.99 Å) and 3 Sm (1 at 2.92 and 2 at 3.33 Å) [distorted cuboctahedron]", "Ga3": "3 Ni (1 at 2.40 and 2 at 2.48 Å), 6 Ga at 2.58 to 2.99 Å and 3 Sm (2 at 3.06 and 1 at 3.28 Å)"}, "shortest_distances_of_other_pairs_Å": {"Ni–Ni": 3.94}, "lowest_mixture_of_other_formulas": [{"formula": "Sm3NiGa10", "space_group": "Pmmm", "share_of_atoms": 0.467, "formation_energy_eV_per_atom": -0.635, "structure_is_by_analogy": true}, {"formula": "Ni2Ga3", "space_group": "P-3m1", "share_of_atoms": 0.333, "formation_energy_eV_per_atom": -0.426, "structure_is_from": "the Materials Project"}, {"formula": "SmGa2", "space_group": "P6/mmm", "share_of_atoms": 0.2, "formation_energy_eV_per_atom": -0.811, "structure_is_from": "the Materials Project"}], "energy_above_that_mixture_meV_per_atom": 18}, "notes_on_the_results": {"notes": ["The formation energy is relative to rhombohedral Sm, ferromagnetic fcc Ni and α-Ga.", "The relaxed crystal is itself among the listed phases, one from the Materials Project, and the Materials Project or the COD lists a sample in its space group.", "No lower state came from starting with parallel or opposed spins."]}, "run_times": {"relaxation_and_ground_state": ["The learned potential PET-OMat, first guess at the structure, which DFT may not use (12 atoms): 11 s on 4 vCPUs (AMD EPYC).", "Our DFT code, r²SCAN single point, 8 runs (12 atoms): from 14 s (48 k-points, spin-polarised) to 40 s (162 k-points, spin-polarised, light settings) on 4 vCPUs (AMD EPYC), summing to 2.9 min.", "Our DFT code, r²SCAN single point, 5 runs: from 10 s (12 atoms, 480 k-points) to 39 s (24 atoms, 96 k-points, spin-polarised, light settings) on 16 vCPUs (AMD EPYC), summing to 1.9 min.", "Our DFT code, r²SCAN relaxation (12 atoms, 200 k-points, 6 steps): 15 s on 16 vCPUs (AMD EPYC).", "Our DFT code, r²SCAN single point with band energies (12 atoms, 240 k-points, bands at 217 k-points): 15 s on 16 vCPUs (AMD EPYC).", "Together these used 50 vCPU-minutes."]}}